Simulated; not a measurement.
{"formula": "MnPd5Ag2", "space_group": "I4/mmm", "property": "magnetic ground state among collinear orders", "method": {"name": "r²SCAN", "program": "dft", "known_error": "On metals of V to Ni other than oxides and halides in our tests, it told rightly whether a magnet has a net moment or is an antiferromagnet in 82 of 96, made strong magnets' net moments 14% too large on average, and gave moments to 13 of 22 that have no magnetic order. Its competing phases and elements may have used any of our builds. Put on one zero, their energies agreed within 0.13 meV per atom in nine of ten, but about one magnetic run in fifty ended in another state."}, "notes": ["The moments are spins alone, and a site's is that within a sphere whose radius is about 0.4 of its atom's shortest bond.", "A label such as Pd1 counts that element's sites, in the structure's order.", "Moments that are too large can reverse the polarisation's sign, as they do in iron.", "In our tests r²SCAN made most magnetic metals' net moments too large, a few by over half. A weak moment can be several times too large, and even a large one may not be real."], "caution": "Some of these results are doubtful; see the notes after them.", "structure": {"cell": {"a": 3.954, "c": 15.808}, "sites": [["Mn", "2a", 0, 0, 0], ["Pd", "2b", 0, 0, 0.5], ["Pd", "8g", 0, 0.5, 0.1202], ["Ag", "4e", 0, 0, 0.2502]], "relaxed_in": "r²SCAN", "starting_structure": "a calculated one from the Alexandria database"}, "values": {"magnetic_order": "ferromagnetic", "kind_of_order_is_decided_in_this_method": false, "net_moment_μB_per_formula_unit": 5.11, "magnetisation_T": 0.48, "site_moments_μB": {"Mn": 4.2, "Pd1": 0.22, "Pd2": 0.15}, "spin_polarisation_at_fermi_level_percent": -37, "list_of_orders": [{"order": "parallel spins", "energy_meV_per_magnetic_atom": 0}, {"order": "spins opposed in 1/4 of the Mn–Mn pairs at 3.95 Å and 1/4 at 8.38 Å", "energy_meV_per_magnetic_atom": 5.8}, {"order": "spins opposed in none of the Mn–Mn pairs at 3.95 Å and all at 8.38 Å", "energy_meV_per_magnetic_atom": 6.4}, {"order": "spins opposed in half of the Mn–Mn pairs at 3.95 Å and half at 8.38 Å", "energy_meV_per_magnetic_atom": 30}, {"order": "spins opposed in all of the Mn–Mn pairs at 3.95 Å and half at 8.38 Å", "energy_meV_per_magnetic_atom": 35}]}, "ground_state": {"method": "r²SCAN", "program": "dft", "energy_above_hull_meV_per_atom": 8}, "notes_on_the_results": {"notes": ["By their coarse meshes of k-points, the list's energies can be several meV off.", "The polarisation is averaged over about 0.1 eV, and is negative since it favours the minority spin.", "The magnetic order is undecided, since the lowest states are too close to rank with confidence. One of them has opposed spins and no net moment, and the values are for another.", "This is the lowest state found from five collinear starts. The list's distances and energies, per Mn, are from rougher runs with fewer k-points, on the structure relaxed from parallel spins. With the two compared states relaxed and with the full k-points, the best other state lies 3.4 meV per Mn higher."]}}